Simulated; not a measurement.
{"formula": "Hf3Zn5", "space_group": "Cmcm", "property": "relaxed structure and formation energy", "method": {"name": "r²SCAN", "program": "dft", "known_error": "On alloys and other crystals with few anions or none in our tests, it missed measured formation enthalpies by 0.05 eV per atom and volumes by 1.5% on average. Its competing phases and elements may have used any of our builds. Put on one zero, their energies agreed within 0.13 meV per atom in nine of ten, but about one magnetic run in fifty ended in another state."}, "notes": ["A learned potential took the relaxation's first steps, and DFT finished it. No distortion of lower symmetry was looked for, except any that an order of spins or orbitals brings, so the crystal may be unstable against one.", "The values with spin–orbit coupling rest on a further run, with no atom moved. All the others leave it out.", "The hull is built from a list of measured and predicted phases of these elements, in the same method. Most of those were relaxed by a learned potential and then loosely by DFT, which in a few left the potential's cell as it was.", "In our tests the cohesive energies of 22 transition metals missed by 0.4 eV per atom on average, and a compound carries its elements' errors in proportion.", "The states at the Fermi level are averaged over about 0.1 eV.", "A label such as Hf1 counts that element's sites, in the structure's order.", "The formation energy is relative to hcp Hf and hcp Zn.", "Our list of phases has no other structure of this formula, so none was compared."], "structure": {"cell": {"a": 8.745, "b": 6.709, "c": 9.173}, "sites": [["Hf", "4c", 0, 0.1432, 0.25], ["Hf", "8e", 0.2989, 0, 0], ["Zn", "4c", 0, 0.5415, 0.25], ["Zn", "8f", 0, 0.1782, 0.5487], ["Zn", "8g", 0.211, 0.8004, 0.25]], "relaxed_in": "r²SCAN", "before_relaxation": {"source": "a calculated one from the Alexandria database", "space_group": "Cmcm", "cell": {"a": 8.823, "b": 6.757, "c": 9.255}, "sites": [["Hf", "4c", 0, 0.137, 0.25], ["Hf", "8e", 0.2972, 0, 0], ["Zn", "4c", 0, 0.5358, 0.25], ["Zn", "8f", 0, 0.1812, 0.5469], ["Zn", "8g", 0.2128, 0.7979, 0.25]]}}, "values": {"formation_energy_eV_per_atom": -0.24, "energy_above_hull_meV_per_atom": 37, "cohesive_energy_eV_per_atom": 3.55, "band_gap_eV": 0.0, "states_at_fermi_level_per_eV_per_atom": 0.51, "unenhanced_sommerfeld_coefficient_mJ_per_K2_per_mol_of_atoms": 1.2, "density_g_per_cm3": 10.64, "volume_Å3_per_atom": 16.82, "magnetic_order": "none", "formation_energy_with_spin_orbit_eV_per_atom": -0.239, "band_gap_with_spin_orbit_eV": 0.0, "states_at_fermi_level_with_spin_orbit_per_eV_per_atom": 0.51, "dimensions_of_bonding": 3, "is_polar": false, "nearest_neighbours_Å": {"Zn–Zn": 2.53, "Hf–Zn": 2.67}, "neighbours": {"Hf1": "9 Zn at 2.67 to 2.95 Å and 4 Hf at 3.61 Å", "Hf2": "10 Zn at 2.76 to 3.05 Å and 5 Hf (2 at 3.46, 1 at 3.52 and 2 at 3.61 Å)", "Zn1": "6 Zn (2 at 2.53, 2 at 2.64 and 2 at 3.00 Å) and 5 Hf (1 at 2.67 and 4 at 2.90 Å)", "Zn2": "4 Zn (1 at 2.55, 2 at 2.61 and 1 at 2.64 Å) and 6 Hf at 2.75 to 2.91 Å", "Zn3": "4 Zn (1 at 2.53, 2 at 2.61 and 1 at 3.00 Å) and 6 Hf at 2.74 to 3.05 Å"}, "lowest_mixture_of_other_formulas": [{"formula": "HfZn2", "space_group": "Fd-3m", "share_of_atoms": 0.675, "formation_energy_eV_per_atom": -0.288, "structure_is_from": "the Materials Project"}, {"formula": "Hf6Zn7", "space_group": "R-3m", "share_of_atoms": 0.325, "formation_energy_eV_per_atom": -0.256, "structure_is_from": "OQMD"}], "energy_above_that_mixture_meV_per_atom": 37}, "notes_on_the_results": {"notes": ["The relaxed crystal is itself among the listed phases, one from Alexandria.", "No lower state came from starting with parallel or opposed spins."]}, "run_times": {"relaxation_and_ground_state": ["The learned potential PET-MAD, first guess at the structure, which DFT may not use (16 atoms): 17 s on 4 vCPUs (AMD EPYC).", "r²SCAN single point, 2 runs (16 atoms): 23 s (32 k-points, spin-polarised) and 26 s (144 k-points, light settings) on 4 vCPUs.", "r²SCAN single point, 9 runs: from 11 s to 49 s (both of those: 16 atoms, 144 k-points, spin-polarised, light settings) on 16 vCPUs, summing to 3.6 min.", "r²SCAN relaxation, 2 runs (16 atoms): 13 s (144 k-points, 5 steps) and 21 s (360 k-points, 4 steps) on 16 vCPUs (AMD EPYC).", "r²SCAN single point with band energies (16 atoms, 180 k-points, bands at 140 k-points): 17 s on 16 vCPUs (AMD EPYC).", "r²SCAN single point with density of states (16 atoms, 108 k-points, 864-point k-mesh for the density of states): 18 s on 16 vCPUs (Intel Xeon).", "r²SCAN+SOC single point with density of states (16 atoms, 108 k-points, 864-point k-mesh for the density of states): 1.7 min on 16 vCPUs (AMD EPYC).", "Together these used 1.8 vCPU-hours."]}}